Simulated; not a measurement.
{"formula": "C7H10CuF6NS2", "space_group": "C2/c", "property": "spin–orbit splittings at the band edges", "method": {"name": "r²SCAN with spin–orbit coupling", "program": "dft", "known_error": "In our tests on 11 semiconductors with no atom heavier than tellurium, r²SCAN's split-off energies were typically 5% under the measured ones (in Carrier and Wei, arXiv:cond-mat/0403409), while its gaps are usually too narrow, and its spin splittings have had only one test against measurement (Sakano et al., arXiv:1205.3005)."}, "notes": ["The bands, and so the gap, were made self-consistent with spin–orbit coupling, with no atom moved.", "The crystal has an inversion, which with time reversal keeps every level twofold, so no band's spins are split.", "Coordinates of k are in the reciprocal axes of the conventional cell.", "The remaining notes are on the crystal's structure and ground state.", "r²SCAN+rVV10 puts Cu's and Ag's filled d levels too high, so such a compound's gap is typically 0.6 to 1.1 eV too narrow, and can close."], "structure": {"cell": {"a": 14.485, "b": 10.441, "c": 8.312, "beta": 113.96}, "sites": [["N", "4e", 0, 0.1896, 0.25], ["H", "8f", 0.043, 0.0345, 0.1436], ["H", "8f", 0.1132, 0.175, 0.1569], ["H", "8f", 0.1275, 0.0097, 0.4725], ["H", "8f", 0.1987, 0.1503, 0.4852], ["H", "8f", 0.2158, 0.0122, 0.377], ["Cu", "4e", 0, 0.5734, 0.25], ["C", "4e", 0, 0.315, 0.25], ["C", "8f", 0.0801, 0.1156, 0.2276], ["C", "8f", 0.0927, 0.2963, 0.7389], ["C", "8f", 0.16, 0.0697, 0.4017], ["S", "8f", 0.0887, 0.4097, 0.2184], ["F", "8f", 0.0484, 0.1926, 0.638], ["F", "8f", 0.1482, 0.2509, 0.902], ["F", "8f", 0.1602, 0.3388, 0.6759]], "relaxed_in": "r²SCAN+rVV10", "starting_structure": "a measured one from the Crystallography Open Database"}, "values": {"r²SCAN_gap_without_the_coupling_eV": 2.41, "r²SCAN_gap_with_the_coupling_eV": 2.41, "valence_top_at": "near k = (0.33, 0, 0.17)", "conduction_bottom_at": "zone-boundary point k = (1, 0, 0)", "valence_spin_splitting_meV": 0, "valence_spin_splitting_coefficient_α_eV_Å": 0, "conduction_spin_splitting_meV": 0, "conduction_spin_splitting_coefficient_α_eV_Å": 0}, "ground_state": {"method": "r²SCAN+rVV10", "program": "dft", "energy_above_hull_meV_per_atom": 305, "magnetic_order": "none"}, "notes_on_the_results": {"notes": ["Without the coupling, neither edge is a threefold level that lies clear of the other bands, so no split-off energy is given.", "The remaining notes are on the crystal's structure and ground state.", "Its volume ends 9% smaller than in the measured structure from which it began. The calculation leaves out thermal and zero-point expansion."]}, "run_times": {"this_property": ["r²SCAN single point, 2 runs (54 atoms): 9 s (24 k-points) and 32 s (75 k-points) on 16 vCPUs (Intel Xeon).", "r²SCAN single point with band energies, 3 runs (54 atoms, 24 k-points): from 14 s (bands at 10 k-points) to 34 s (bands at 42 k-points) on 16 vCPUs (Intel Xeon), summing to 71 s.", "r²SCAN+SOC single point with band energies (54 atoms, 24 k-points, with a search for the band edges over many further k-points): 27 s on 16 vCPUs (Intel Xeon).", "Together these used 37 vCPU-minutes."]}}